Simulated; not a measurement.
{"formula": "U2Ir2In", "space_group": "P4/mbm", "property": "relaxed structure and formation energy", "method": {"name": "r²SCAN", "program": "dft", "known_error": "On compounds of Pa to Cm in our tests, with or without rVV10, it missed over 50 measured formation enthalpies by 0.07 to 0.08 eV per atom and 147 volumes by 2.2% on average."}, "notes": ["A learned potential took the relaxation's first steps, and DFT finished it. No distortion of lower symmetry was looked for, except any that an order of spins or orbitals brings, so the crystal may be unstable against one.", "The values with spin–orbit coupling rest on a further run, with no atom moved and the spins started along c. All the others leave it out. With Pa to Cm we haven't tested the coupling's effect on the formation energy, which can differ much between functionals.", "The hull is built from a list of measured and predicted phases of these elements, in the same method. Most of those were relaxed by a learned potential and then loosely by DFT, which in a few left the potential's cell as it was.", "In our tests the cohesive energies of 22 transition metals missed by 0.4 eV per atom on average, and a compound carries its elements' errors in proportion.", "In our tests the cohesive energies of Th to Cm missed by up to 1 eV per atom.", "The states at the Fermi level are averaged over about 0.1 eV.", "The formation energy is relative to α-U, fcc Ir and tetragonal In.", "Our list of phases has no other structure of this formula, so none was compared.", "A partly filled 5f shell has several states in r²SCAN, and a calculation can end in one that is up to 0.1 eV per atom above the lowest, with another gap and another ranking of the magnetic orders. In our tests, r²SCAN's volumes for metals with moments on uranium ran from 4% too small to 7% too large.", "The moments on uranium are the spins alone, without the orbital moment, which opposes the spin and is usually as large or larger. The real moments on uranium, and their order, may be quite different, and in many such metals they vanish.", "Uranium has no stable isotope, so this crystal is radioactive.", "DFT can miss strong correlation in the 5f bands of uranium, so the real states at the Fermi level may be quite different.", "r²SCAN can give a metal moments that are too large, or that the real one lacks, and can choose the wrong order."], "caution": "Some of these results are doubtful; see the notes after them.", "values": {"formation_energy_eV_per_atom": -0.623, "energy_above_hull_meV_per_atom": 0, "cohesive_energy_eV_per_atom": 6.14, "band_gap_eV": 0.0, "states_at_fermi_level_per_eV_per_atom": 1.0, "unenhanced_sommerfeld_coefficient_mJ_per_K2_per_mol_of_atoms": 2.35, "density_g_per_cm3": 15.3, "volume_Å3_per_atom": 21.17, "magnetic_order": "antiferromagnetic", "kind_of_order_is_decided_in_this_method": false, "net_moment_μB_per_formula_unit": 0.0, "formation_energy_with_spin_orbit_eV_per_atom": -0.655, "band_gap_with_spin_orbit_eV": 0.0, "states_at_fermi_level_with_spin_orbit_per_eV_per_atom": 1.13, "dimensions_of_bonding": 3, "is_polar": false, "nearest_neighbours_Å": {"U–Ir": 2.78, "Ir–In": 2.97}, "neighbours": {"U": "6 Ir (2 at 2.78 and 4 at 2.95 Å), 4 In at 3.38 Å and 3 U at 3.60 Å", "Ir": "6 U (2 at 2.78 and 4 at 2.95 Å), 2 In at 2.97 Å and 1 Ir at 2.99 Å", "In": "4 Ir at 2.97 Å, 8 U at 3.38 Å and 2 In at 3.60 Å"}, "lowest_mixture_of_other_formulas": [{"formula": "UIrIn", "space_group": "P-62m", "share_of_atoms": 0.6, "formation_energy_eV_per_atom": -0.571, "structure_is_by_analogy": true}, {"formula": "UIr", "space_group": "Cmcm", "share_of_atoms": 0.4, "formation_energy_eV_per_atom": -0.68, "structure_is_from": "the Materials Project"}], "energy_above_that_mixture_meV_per_atom": -9}, "structure": {"cell": {"a": 7.664, "c": 3.604}, "sites": [["U", "4g", 0.1661, 0.6661, 0], ["Ir", "4h", 0.3619, 0.8619, 0.5], ["In", "2b", 0, 0, 0.5]], "relaxed_in": "r²SCAN", "before_relaxation": {"source": "a calculated one from the Materials Project", "space_group": "P4/mbm", "cell": {"a": 7.665, "c": 3.611}, "sites": [["U", "4g", 0.1661, 0.6661, 0], ["Ir", "4h", 0.3608, 0.8608, 0.5], ["In", "2b", 0, 0, 0.5]]}}, "notes_on_the_results": {"notes": ["The relaxed crystal is itself among the listed phases, one from the Materials Project, and the Materials Project or the COD lists a sample in its space group.", "The magnetic order is undecided, since the lowest states are too close to rank with confidence.", "In its magnetic order, a distortion shifts atoms by up to 0.01 Å, which is averaged out in the structure that is given."]}, "run_times": {"relaxation_and_ground_state": ["r²SCAN single point, 5 runs (10 atoms): from 40 s (275 k-points, light settings) to 2.5 min (300 k-points, spin-polarised, light settings) on 4 vCPUs (AMD EPYC), summing to 7.7 min.", "r²SCAN single point, 15 runs (spin-polarised): from 36 s to 2.1 min (both of those: 20 atoms, 108 k-points, light settings) on 16 vCPUs (AMD EPYC), summing to 18 min.", "r²SCAN relaxation, 2 runs (spin-polarised): 2.4 min (20 atoms, 96 k-points, 6 steps) and 2.5 min (10 atoms, 192 k-points, 7 steps) on 16 vCPUs (AMD EPYC).", "r²SCAN single point with band energies (20 atoms, 256 k-points, bands at 91 k-points, spin-polarised): 2.4 min on 16 vCPUs (AMD EPYC).", "r²SCAN single point with density of states (20 atoms, 45 k-points, 360-point k-mesh for the density of states, spin-polarised): 57 s on 16 vCPUs (AMD EPYC).", "r²SCAN+SOC single point with density of states (20 atoms, 45 k-points, 360-point k-mesh for the density of states): 18 min on 16 vCPUs (AMD EPYC).", "Together these used 12 vCPU-hours."]}}